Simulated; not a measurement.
{"formula": "Ba2Au3Ga4Sn", "space_group": "P-4m2", "property": "optical response and colour of a metal", "method": {"name": "r²SCAN", "program": "dft", "known_error": "In our tests on 21 metals, its reflectance near 633 nm missed the measured one by 4 percentage points in the median, but by 19 to 28 in copper, TiN and AuAl₂, and in an earlier test by 38 in VN."}, "notes": ["The spectrum is that of independent particles, without local fields or spin–orbit coupling. The free electrons' damping isn't calculated, but taken as 0.1 eV. The transitions between bands are smeared by 0.1 eV, and their lifetimes, which would smooth peaks and dips, are left out.", "A reflectance is a flat surface's at normal incidence, and the colour is that of its mirror reflection in daylight. They and ε are means over polarisations. The film is free-standing and has that mean ε, and the sunlight is AM1.5G. The sphere is far smaller than the wavelength, and a value for a range is a mean over photon energy.", "r²SCAN puts the filled d bands of Au too high, so any transitions from them begin too low, in a true metal by some tenths of an eV.", "The lowest plasmon is taken as the first energy at which ε₁ rises through zero with an ε₂ under 2, or under 5 if that zero is sharp. The strongest peak of energy loss can lie far higher. Over 8 eV ε₁ often grazes zero, so the plasmon can be many eV wide, and another zero could have counted. Its energy hasn't been tested against measurement."], "structure": {"cell": {"a": 4.608, "c": 11.046}, "sites": [["Ba", "2g", 0, 0.5, 0.2572], ["Au", "1a", 0, 0, 0], ["Au", "2g", 0, 0.5, 0.6188], ["Ga", "1c", 0.5, 0.5, 0.5], ["Ga", "1d", 0, 0, 0.5], ["Ga", "2g", 0, 0.5, 0.8566], ["Sn", "1b", 0.5, 0.5, 0]], "relaxed_in": "r²SCAN", "starting_structure": "a calculated one from the Alexandria database"}, "values": {"unscreened_plasma_energy_of_free_electrons_eV": 4.28, "least_unscreened_plasma_energy_over_polarisations_eV": 2.91, "polarisation_of_plasmon_and_onset": "across c", "lowest_plasmon_eV": 11.42, "interband_onset_eV": null, "reflectance_percent": {"450 nm": 51, "550 nm": 57, "633 nm": 59, "650 nm": 59}, "permittivity_at_633_nm": {"ε1": -5.7, "ε2": 19}, "interband_ε2": {"0.5 eV": 76, "0.75 eV": 46, "1 eV": 32, "1.25 eV": 25, "1.5 eV": 24, "2 eV": 18, "3 eV": 12, "5 eV": 5.8}, "plasmonic_quality_−ε1/ε2_at_633_nm": 0.3, "colour_CIELAB": {"L*": 80, "a*": 1, "b*": 6, "C*": 6}, "sunlight_absorbed_by_an_opaque_piece_percent": 38, "daylight_through_a_10_nm_film_percent": 28, "width_of_hyperbolic_range_eV": 0.0, "absorption_of_a_small_sphere_in_water_um2_per_um3": {"400 to 700 nm": 18, "700 to 1350 nm": 5.4}, "mean_interband_ε2_from_800_to_2500_nm": 38}, "ground_state": {"method": "r²SCAN", "program": "dft", "energy_above_hull_meV_per_atom": 15, "magnetic_order": "none"}, "notes_on_the_results": {"notes": ["The free electrons' plasma energy is 4.28 eV (4.8 across c and 2.9 along c). The plasmon is given for light polarised across c, where the crystal conducts best. With the transitions between bands, the lowest plasmon lies at 11.42 eV, where that polarisation's ε₁ rises through zero and ε₂, with the free electrons' part, is 1.0.", "For light polarised across c, the ε₂ of the transitions between bands is already over 1 at 0.3 eV, the lowest energy that is looked at, so no onset is given. A clear window, in which it stays under 1 just above the plasmon, is looked for only where the plasmon lies under 5 eV.", "At 633 nm, depending on the polarisation, it reflects 62% across c and 52% along c, a contrast of 10 points.", "The absorption of a small sphere of it in water has no strong, clear peak between 0.5 and 5 eV, but rises to 84 μm² per μm³ by 5 eV. The sphere's plasmon needs ε₁ near −3.5 and a small ε₂.", "From 2.80 eV to 3.00 eV, ε₁ is negative for one polarisation and positive for another, and that is the widest of several such stretches. But to count as hyperbolic it has to be larger in size than ε₂ in both, and no such range is 0.05 eV wide. Within that stretch it comes nearest at 2.92 eV, where ε is −4.1 + 13i across c and 0.14 + 12i along c."]}, "run_times": {"this_property": ["r²SCAN single point with independent-particle optics (10 atoms, 256 k-points, 128-point k-mesh for the optics, 150 bands, k·p interpolation between the k-points): 85 s on 4 vCPUs (AMD EPYC)."]}}